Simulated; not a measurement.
{"formula": "Sr5PdPt", "space_group": "P2_1/m", "property": "Bader charges", "method": {"name": "r²SCAN, with Bader's analysis of the density", "program": "our DFT code", "known_error": "In our tests on over 100 crystals, our DFT code's and VASP's mean charges of an element differed by 0.01 e in the median, and by about 0.3 e at most, in perchlorates, where our DFT code's match a calculation with all the electrons."}, "notes": ["Sites are numbered by element in the order of the structure's list, and are given only where an element's atoms differ by 0.05 e or more.", "A Bader charge is not an oxidation state: in a salt it's usually smaller, and in an alloy it also counts how the atoms share the space.", "Our own script averages the atoms' charges, and gives any maximum of the density on a bond between two like atoms of a non-metal or metalloid to those atoms.", "Electrons between the atoms, as in an electride, count as an atom's unless the density has a maximum there.", "The values leave out spin–orbit coupling."], "values": {"mean_charges_e": {"Sr": 0.95, "Pd": -2.29, "Pt": -2.46}, "charges_of_unlike_sites_e": {"Sr1": 0.94, "Sr2": 0.92, "Sr3": 0.98, "Sr4": 0.99, "Sr5": 0.92}, "mean_basin_volumes_Å3": {"Sr": 32.3, "Pd": 52.7, "Pt": 53.2}}, "structure": {"cell": {"a": 8.479, "b": 4.46, "c": 14.168, "beta": 92.67}, "sites": [["Sr", "2e", 0.0661, 0.25, 0.1778], ["Sr", "2e", 0.3469, 0.25, 0.7776], ["Sr", "2e", 0.35, 0.25, 0.3716], ["Sr", "2e", 0.6764, 0.25, 0.9816], ["Sr", "2e", 0.8611, 0.25, 0.4286], ["Pd", "2e", 0.9397, 0.25, 0.6573], ["Pt", "2e", 0.4383, 0.25, 0.1509]], "relaxed_in": "r²SCAN", "starting_structure": "a calculated one from the Alexandria database"}, "ground_state": {"method": "r²SCAN", "program": "our DFT code", "energy_above_hull_meV_per_atom": 53, "magnetic_order": "none"}, "run_times": {"this_property": ["Our DFT code, r²SCAN single point with Bader charges (14 atoms, 180 k-points): 23 s on 16 vCPUs (AMD EPYC)."]}}